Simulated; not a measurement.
{"material": "amorphous SiO₂/largely crystalline HfO₂ with an oxide layer of 75% Sr and 25% Lu", "family": "dipole layers between amorphous silica and largely crystalline hafnia", "design": {"dopant": "Sr", "codopant": "Lu", "share": 25}, "added_cations_1e14_per_cm2": {"Lu": 1.81, "Sr": 5.44}, "method": "Learned potentials made this structure. NEP89 quenched the two films, and PET-MAD relaxed them, and then, with every mass set to 25 u, melted the middle of the stack at 5000 K, held it at 3200 K for 4.5 ps, cooled it to 1400 K in 9 ps and then to 100 K, and relaxed it. r²SCAN at 500 eV (PAW, Γ point, dipole correction) then relaxed it for up to 12 steps, towards 0.12 eV/Å. Atoms tagged 0 stayed where the potentials put them, and those tagged 2 moved as one body. The undoped stacks' and crystalline oxides' values were calculated beforehand in the DFT code, with the same PAW files. A threshold shift is the vacuum step of a blank, which is the same stack with a layer of HfO₂, less this stack's.", "check_against_measurements": "This method missed its check: for six elements, differences between mean shifts were 0.32 V off, where 0.25 was allowed and predicting no change gives 0.44. That supports a large change's direction, and not its size. The other quantities are unchecked. No measured shift was compared for Lu. Measured with Sr alone, in other stacks: the most negative of five caps of unknown dose (Kirsch et al., Applied Physics Letters, 2008), whose shifts were 0.25 to 0.6 V in size (Sivasubramani et al., VLSI Symposium 2007).", "limits": "There is no silicon channel, gate metal or fixed charge, and the layer was put at the interface by hand. The potentials have no explicit long-range electrostatics. PET-MAD's energies favour large dipoles more than r²SCAN's do, so it probably exaggerates differences between layers. The slab's free faces can set its gap. The melt's height is fixed by an assumed volume for each oxide, which the added thickness mostly repeats.", "note": "This is one small glass. Its step scatters from glass to glass by 0.6 to 1.2 V, depending on the layer, so only the mean of many is a prediction. A state's shares are as the DFT code divides it among the atoms, and another division would give other shares.", "zero_of_the_shifts": "The blank only adds HfO₂ to HfO₂, which should shift nothing, yet its vacuum step lies 0.26 ± 0.05 V from that of the stack with no layer, for an unknown cause. So the zero of these shifts is unsure by about that much, and those from the blank were mostly more negative than the measured ones.", "threshold_shift_of_all_cells_V": {"mean": -1.041, "standard_error": 0.085, "cells": 128, "mean_from_the_stack_with_no_layer": -0.776}, "r2SCAN": {"vacuum_step_hafnia_less_silica_eV": -0.946, "slab_gap_eV": 3.517, "highest_filled_state_shares": {"Si": 0.0, "O": 0.91, "Hf": 0.0, "Lu": 0.0, "Sr": 0.08}, "lowest_empty_state_shares": {"Si": 0.0, "O": 0.39, "Hf": 0.61, "Lu": 0.0, "Sr": 0.0}, "threshold_shift_V": -0.681, "largest_force_left_eV_per_angstrom": 0.071, "dopants": {"Lu": {"effective_coordination_number": 5.33, "oxygen_bond_angstrom": 2.262, "share_of_its_oxygens_on_Si": 0.36, "share_of_its_oxygens_on_Hf": 0.55}, "Sr": {"effective_coordination_number": 4.88, "oxygen_bond_angstrom": 2.513, "share_of_its_oxygens_on_Si": 0.33, "share_of_its_oxygens_on_Hf": 0.57}}, "Si_O_Si_bridges": 46, "oxygens_on_one_Si": 5, "O_O_bonds": 0}, "structure_from_the_learned_potentials": {"cell_angstrom": [10.5, 10.5, 29.0], "elements": "Si Si O O Si O O Si O Si Si Si O O O O Si Si O O O O Si O O O O O Si O Si O O O O O Si O Si O Si O O O O O O O O O Si O Si Si Si Si O Si O O O O O Si Si O O O O O O Si O O O O O O Hf O O O O O Hf O O Hf O Hf O O Hf O O O Hf Hf O Hf Hf O O Hf O O O O Hf Hf O Hf Hf Hf O O O O Hf O O O O O O O Hf O Hf Hf O O Hf O O O O Hf Hf Hf O Hf O O O O O O O Lu O Sr O O O Lu Sr Sr Sr Sr Sr", "tags": "10011110111001011101001010100101101010011100011111101000111000010011101011221221211222222111112112122221121222212121111222111111212221212121112211111111111111111", "positions_angstrom": [[9.254, 6.286, 11.512], [10.06, 7.42, 6.301], [2.42, 7.739, 7.44], [3.583, 8.004, 9.756], [1.43, 1.351, 11.864], [0.597, 3.517, 9.392], [3.936, 4.184, 10.037], [6.4, 3.985, 6.848], [5.577, 9.888, 10.354], [4.101, 2.294, 12.96], [7.701, 0.613, 12.585], [7.18, 6.887, 5.995], [9.618, 8.591, 7.353], [4.471, 1.115, 11.898], [2.889, 2.609, 8.364], [0.8, 9.436, 10.018], [10.2, 3.581, 10.71], [7.684, 4.626, 9.659], [6.654, 5.325, 5.905], [8.22, 9.001, 14.942], [2.307, 5.9, 5.644], [6.117, 7.909, 5.264], [4.826, 4.796, 11.184], [0.992, 3.598, 6.838], [10.406, 5.014, 11.487], [8.722, 7.001, 5.435], [9.962, 7.735, 11.327], [6.251, 1.048, 8.411], [8.091, 9.01, 7.718], [8.634, 3.449, 10.287], [3.432, 8.661, 8.29], [1.143, 7.93, 16.154], [2.412, 2.197, 12.899], [0.709, 1.144, 8.285], [8.447, 6.008, 10.072], [4.889, 4.062, 7.417], [9.512, 9.659, 14.212], [2.571, 5.163, 8.118], [4.986, 8.916, 5.889], [1.98, 7.855, 11.876], [1.571, 0.141, 9.251], [0.175, 8.564, 13.686], [0.806, 8.001, 5.397], [0.138, 6.085, 7.062], [6.625, 2.439, 6.266], [8.976, 10.142, 12.696], [7.439, 1.002, 10.989], [8.446, 6.042, 12.874], [1.112, 10.339, 12.348], [6.343, 4.694, 10.62], [3.512, 7.69, 11.327], [2.778, 10.134, 8.282], [0.642, 8.845, 11.612], [1.266, 2.675, 8.172], [3.678, 4.028, 8.484], [6.469, 0.862, 6.787], [4.289, 6.275, 11.588], [5.12, 10.139, 11.884], [7.826, 1.806, 13.616], [7.447, 4.266, 8.047], [7.717, 10.283, 6.73], [4.834, 8.659, 7.496], [3.55, 8.438, 5.203], [6.822, 0.196, 9.705], [1.484, 5.181, 6.892], [7.299, 7.582, 7.48], [2.117, 1.146, 10.423], [7.897, 9.589, 9.207], [0.146, 2.382, 11.744], [5.354, 0.035, 5.862], [4.232, 8.84, 12.228], [2.321, 7.546, 5.825], [4.656, 2.077, 14.401], [7.596, 9.529, 18.214], [3.578, 4.314, 23.746], [6.024, 7.809, 23.794], [4.93, 0.785, 19.819], [6.343, 6.057, 21.982], [7.46, 0.809, 22.262], [10.144, 4.181, 19.662], [3.623, 6.054, 21.786], [7.638, 0.853, 20.039], [2.438, 9.723, 18.086], [8.877, 9.556, 21.785], [7.461, 4.308, 22.268], [8.831, 7.809, 23.743], [3.577, 0.81, 23.737], [2.212, 7.806, 22.264], [6.019, 0.804, 23.787], [2.123, 8.283, 14.498], [5.21, 2.813, 18.316], [2.669, 6.301, 17.92], [8.882, 9.665, 19.715], [2.282, 3.816, 15.688], [8.825, 0.811, 23.738], [5.147, 9.677, 17.85], [1.348, 7.886, 18.082], [10.125, 6.056, 23.371], [10.442, 6.598, 18.598], [2.212, 4.308, 22.268], [4.877, 9.555, 23.365], [6.342, 2.559, 21.98], [1.097, 9.557, 21.984], [6.613, 4.312, 17.897], [10.438, 9.38, 18.529], [6.022, 4.304, 23.797], [6.138, 7.657, 16.32], [8.871, 2.562, 21.786], [4.874, 6.055, 23.373], [2.209, 0.809, 22.266], [3.622, 2.565, 21.787], [8.975, 5.87, 19.674], [7.464, 7.806, 22.267], [3.687, 2.441, 19.607], [1.093, 6.056, 21.977], [7.79, 2.579, 17.958], [4.985, 7.892, 19.74], [7.798, 6.108, 18.009], [9.057, 2.542, 19.588], [8.829, 4.314, 23.743], [3.625, 9.554, 21.781], [1.092, 2.557, 21.976], [2.424, 0.761, 20.208], [2.415, 7.853, 20.073], [2.422, 2.132, 18.107], [10.169, 0.867, 20.129], [1.032, 0.672, 18.671], [7.946, 7.779, 20.102], [10.124, 9.556, 23.373], [3.692, 6.188, 19.628], [0.774, 7.805, 23.793], [0.768, 0.809, 23.795], [4.874, 2.557, 23.372], [5.252, 5.708, 18.471], [0.772, 4.305, 23.794], [7.593, 4.265, 20.046], [3.581, 7.808, 23.736], [3.848, 9.596, 19.558], [10.123, 2.558, 23.37], [6.411, 7.816, 18.27], [2.88, 4.314, 20.026], [6.377, 0.856, 18.27], [6.348, 9.556, 21.974], [8.871, 6.059, 21.785], [6.422, 4.613, 15.99], [10.13, 0.4, 15.067], [10.232, 1.956, 17.777], [2.668, 6.489, 14.239], [4.669, 3.793, 12.464], [5.877, 9.602, 15.421], [3.653, 9.491, 14.994], [0.914, 4.477, 13.965], [9.331, 3.88, 15.261], [6.735, 0.846, 16.296], [6.337, 10.167, 12.982], [8.819, 1.914, 15.905], [4.027, 5.473, 15.916], [8.338, 6.666, 15.525], [2.822, 1.471, 15.741], [7.204, 4.017, 13.76], [1.086, 4.243, 17.691]]}, "structure_after_r2SCAN": {"cell_angstrom": [10.5, 10.5, 29.0], "elements": "Si Si O O Si O O Si O Si Si Si O O O O Si Si O O O O Si O O O O O Si O Si O O O O O Si O Si O Si O O O O O O O O O Si O Si Si Si Si O Si O O O O O Si Si O O O O O O Si O O O O O O Hf O O O O O Hf O O Hf O Hf O O Hf O O O Hf Hf O Hf Hf O O Hf O O O O Hf Hf O Hf Hf Hf O O O O Hf O O O O O O O Hf O Hf Hf O O Hf O O O O Hf Hf Hf O Hf O O O O O O O Lu O Sr O O O Lu Sr Sr Sr Sr Sr", "tags": "10011110111001011101001010100101101010011100011111101000111000010011101011221221211222222111112112122221121222212121111222111111212221212121112211111111111111111", "positions_angstrom": [[9.332, 6.304, 11.418], [10.06, 7.42, 6.301], [2.42, 7.739, 7.44], [3.6, 7.998, 9.738], [1.525, 1.402, 11.833], [0.593, 3.535, 9.364], [3.969, 4.183, 10.027], [6.4, 3.985, 6.848], [5.596, 9.894, 10.319], [4.195, 2.34, 12.91], [7.784, 0.587, 12.499], [7.18, 6.887, 5.995], [9.618, 8.591, 7.353], [4.547, 1.13, 11.874], [2.889, 2.609, 8.364], [0.828, 9.506, 10.093], [10.229, 3.588, 10.699], [7.735, 4.645, 9.632], [6.654, 5.325, 5.905], [8.322, 8.816, 14.745], [2.307, 5.9, 5.644], [6.117, 7.909, 5.264], [4.889, 4.826, 11.138], [0.992, 3.598, 6.838], [10.472, 5.027, 11.43], [8.722, 7.001, 5.435], [10.062, 7.718, 11.213], [6.251, 1.048, 8.411], [8.091, 9.01, 7.718], [8.651, 3.464, 10.312], [3.432, 8.661, 8.29], [1.115, 7.799, 15.833], [2.517, 2.315, 12.794], [0.709, 1.144, 8.285], [8.534, 6.012, 9.973], [4.889, 4.062, 7.417], [9.57, 9.573, 14.073], [2.571, 5.163, 8.118], [4.986, 8.916, 5.889], [2.063, 7.897, 11.891], [1.587, 0.165, 9.266], [0.268, 8.568, 13.435], [0.806, 8.001, 5.397], [0.138, 6.085, 7.062], [6.625, 2.439, 6.266], [9.06, 10.108, 12.556], [7.478, 1.025, 10.932], [8.499, 6.048, 12.759], [1.283, 10.412, 12.384], [6.395, 4.75, 10.57], [3.572, 7.701, 11.307], [2.778, 10.134, 8.282], [0.667, 8.877, 11.686], [1.266, 2.675, 8.172], [3.678, 4.028, 8.484], [6.469, 0.862, 6.787], [4.351, 6.292, 11.536], [5.179, 10.148, 11.858], [7.957, 1.771, 13.529], [7.447, 4.266, 8.047], [7.717, 10.283, 6.73], [4.834, 8.659, 7.496], [3.55, 8.438, 5.203], [6.84, 0.197, 9.684], [1.484, 5.181, 6.892], [7.299, 7.582, 7.48], [2.178, 1.208, 10.378], [7.91, 9.584, 9.202], [0.207, 2.402, 11.724], [5.354, 0.035, 5.862], [4.324, 8.831, 12.199], [2.321, 7.546, 5.825], [4.734, 2.114, 14.349], [7.641, 9.33, 17.956], [3.622, 4.127, 23.474], [6.067, 7.621, 23.522], [4.957, 0.59, 19.557], [6.387, 5.869, 21.709], [7.504, 0.622, 21.989], [10.2, 4.007, 19.435], [3.666, 5.866, 21.513], [7.684, 0.676, 19.777], [2.471, 9.535, 17.793], [8.921, 9.369, 21.512], [7.505, 4.12, 21.995], [8.875, 7.622, 23.47], [3.621, 0.622, 23.464], [2.256, 7.618, 21.991], [6.062, 0.617, 23.514], [2.264, 8.192, 14.274], [5.262, 2.631, 18.09], [2.724, 6.155, 17.618], [8.919, 9.482, 19.449], [2.368, 3.69, 15.492], [8.869, 0.624, 23.466], [5.2, 9.486, 17.598], [1.375, 7.703, 17.763], [10.169, 5.869, 23.098], [10.462, 6.394, 18.236], [2.256, 4.121, 21.996], [4.92, 9.367, 23.093], [6.386, 2.372, 21.707], [1.141, 9.37, 21.711], [6.668, 4.126, 17.689], [10.486, 9.174, 18.302], [6.066, 4.116, 23.525], [6.218, 7.431, 16.113], [8.914, 2.375, 21.513], [4.918, 5.868, 23.101], [2.252, 0.621, 21.994], [3.665, 2.377, 21.515], [9.047, 5.687, 19.416], [7.507, 7.619, 21.995], [3.723, 2.254, 19.346], [1.137, 5.869, 21.704], [7.841, 2.4, 17.724], [5.005, 7.703, 19.491], [7.834, 5.917, 17.801], [9.123, 2.363, 19.344], [8.873, 4.127, 23.471], [3.669, 9.367, 21.509], [1.136, 2.37, 21.704], [2.457, 0.562, 19.933], [2.428, 7.672, 19.788], [2.469, 1.94, 17.857], [10.213, 0.675, 19.874], [1.064, 0.477, 18.412], [7.991, 7.593, 19.838], [10.168, 9.369, 23.1], [3.706, 6.012, 19.353], [0.817, 7.617, 23.521], [0.812, 0.621, 23.523], [4.918, 2.37, 23.1], [5.28, 5.508, 18.232], [0.816, 4.117, 23.521], [7.655, 4.089, 19.786], [3.625, 7.62, 23.463], [3.873, 9.405, 19.277], [10.167, 2.37, 23.098], [6.463, 7.606, 18.062], [2.902, 4.134, 19.743], [6.418, 0.687, 18.037], [6.392, 9.368, 21.701], [8.915, 5.872, 21.513], [6.554, 4.421, 15.784], [10.17, 0.28, 14.964], [10.289, 1.81, 17.552], [2.841, 6.411, 14.07], [4.8, 3.819, 12.417], [5.97, 9.394, 15.286], [3.746, 9.382, 14.847], [1.032, 4.46, 13.828], [9.454, 3.846, 15.117], [6.806, 0.673, 16.078], [6.43, 10.155, 12.912], [8.86, 1.858, 15.714], [4.165, 5.269, 15.7], [8.518, 6.487, 15.425], [2.867, 1.327, 15.539], [7.33, 3.995, 13.54], [1.15, 4.076, 17.462]]}, "run_times": ["melt and quench of 2 cells with the learned potential PET-MAD, 64 runs (161 atoms): 2,335 to 5,266 s each on 4 vCPUs (AMD EPYC, Intel Xeon).", "r²SCAN relaxation, 128 runs (161 atoms): 110 to 1,275 s each on 16 vCPUs (AMD EPYC, Intel Xeon).", "HSE06 single point, 4 runs (161 atoms): 382 to 676 s each on 16 vCPUs (AMD EPYC)."]}